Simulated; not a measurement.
{"material": "amorphous Al₅₁Mg₂₉Y₂₀ oxynitride with 23% N", "nominal_atomic_percent": {"Al": 23.02, "Mg": 13.09, "N": 12.62, "O": 42.24, "Y": 9.03}, "how_its_cells_were_made": "The learned potential PET-MAD-S 1.6 cooled 6 melts of about 103 atoms (starting temperature 3600 to 4000 K) at 80 to 250 K/ps, with its pressure corrected to DFT's, to 45% of their starting temperature, and then to 300 K in a few ps. VASP, in r²SCAN+rVV10 without spin, then relaxed each glass's atoms and volume at 0 K. Springs kept the hot anions from pairing. So fast a quench leaves more disorder than a real glass has, and the composition may really crystallise or unmix.", "cell": "Number 3 of 6. One cell's values scatter about the glass's.", "atoms_in_the_cell": {"Al": 23, "Mg": 13, "N": 13, "O": 43, "Y": 10}, "structure": {"method": "A learned potential's quench, last relaxed in r²SCAN+rVV10 by our DFT code.", "cubic_cell_side_angstrom": 10.759, "positions_angstrom": {"Al": [[6.38, 3.86, 1.06], [2.71, 1.74, 9.79], [10.46, 9.84, 7.45], [7.58, 4.43, 3.81], [1.92, 1.7, 1.87], [8.55, 9.51, 3.26], [9.02, 0.76, 5.58], [8.15, 1.02, 8.28], [9.64, 7.17, 8.19], [2.05, 9.22, 1.41], [6.4, 7.65, 8.58], [3.45, 3.66, 1.45], [4.95, 8.61, 0.74], [7.63, 6.42, 0.1], [6.89, 2.75, 6.2], [2.94, 9.78, 6.71], [3.42, 8.31, 4.03], [9.87, 5.21, 1.81], [3.53, 3.53, 6.87], [9.9, 8.08, 1.69], [7.64, 1.53, 10.71], [10.46, 6.69, 4.69], [5.8, 9.87, 3.03]], "Mg": [[1.33, 6.19, 6.67], [4.93, 1.1, 0.99], [3.53, 1.1, 4.41], [1.87, 6.43, 1.83], [4.24, 6.77, 6.82], [9.27, 3.48, 9.96], [7.77, 7.58, 5.57], [9.78, 3.96, 6.57], [5.33, 1.65, 8.33], [5.78, 2.31, 3.24], [4.13, 9.88, 9.23], [7.36, 9.36, 0.14], [4.48, 6.02, 10.46]], "N": [[7.99, 6.83, 9.07], [8.93, 9.59, 1.43], [3.27, 8.97, 0.1], [6.73, 2.09, 1.41], [3.14, 9.87, 4.91], [7.43, 0.95, 6.58], [7.36, 2.44, 9.14], [2.17, 2.79, 0.39], [3.7, 2.08, 2.53], [5.3, 3.19, 7.02], [7.0, 8.91, 4.03], [10.4, 8.75, 8.84], [6.02, 7.07, 0.84]], "O": [[9.47, 7.04, 6.36], [2.98, 5.2, 6.75], [1.5, 0.56, 9.36], [9.87, 0.63, 8.14], [4.59, 8.6, 2.67], [1.14, 7.6, 5.31], [7.91, 4.11, 6.74], [2.89, 4.92, 2.56], [7.95, 0.01, 9.77], [3.08, 8.32, 7.71], [2.69, 2.88, 8.37], [7.55, 4.65, 10.75], [5.2, 6.28, 8.58], [9.87, 8.21, 3.56], [8.95, 4.1, 2.78], [4.34, 7.06, 4.83], [0.21, 5.06, 5.44], [4.78, 4.16, 0.36], [5.87, 10.13, 1.27], [10.13, 2.12, 5.76], [7.61, 6.05, 4.39], [8.95, 6.64, 1.3], [0.25, 5.93, 2.96], [4.33, 10.73, 7.4], [2.08, 8.2, 2.87], [9.4, 1.8, 0.33], [5.46, 0.51, 4.05], [2.62, 2.55, 5.62], [0.47, 6.22, 8.43], [9.66, 9.87, 5.9], [5.8, 8.93, 9.64], [0.64, 8.23, 0.78], [1.27, 10.37, 6.74], [10.48, 4.56, 0.34], [7.21, 2.86, 4.47], [10.53, 3.44, 8.37], [6.17, 4.51, 2.71], [6.36, 8.14, 6.88], [2.5, 6.07, 10.63], [1.35, 0.02, 1.79], [9.0, 0.36, 3.84], [4.33, 1.04, 9.91], [0.71, 2.44, 2.94]], "Y": [[0.8, 9.56, 4.54], [0.92, 1.79, 7.38], [10.31, 10.53, 10.38], [9.35, 1.99, 2.49], [5.96, 10.1, 5.93], [1.63, 4.0, 4.13], [1.33, 4.44, 9.67], [5.88, 6.76, 3.2], [1.68, 7.86, 9.47], [6.71, 4.55, 8.44]]}}, "density": {"method": "The volume that VASP's r²SCAN+rVV10 gave after the learned potential's quench.", "known_error": "It was 4% from the measured density (root mean square) in 45 oxide glasses and dense films.", "g_per_cm3": 3.59}, "thermal_conductivity": {"method": "Calculated by the harmonic theory of Allen and Feldman, in r²SCAN+rVV10 without spin, by our plane-wave PAW DFT code. That relaxed the cell's atoms again at its volume, to 0.003 eV/Å, and found its force constants by perturbation theory, at 500 eV and Γ. They were interpolated to 4×4×4 wavevectors, with the long-ranged forces of the Born charges. A mode's diffusivity sums its couplings to the others by the heat flux, and we gave that sum's delta function a Gaussian's standard deviation of 1.3 meV, which is four spacings of the lower half of the modes. The modes have Bose–Einstein statistics, and the structure is frozen at every temperature. Anharmonicity, the long free paths of sound waves, any electrons' heat and a film's interfaces are left out.", "known_error": "It usually reads low, and it failed its check on films. For about 55 bulk oxide glasses at room temperature, it gave a median 0.8 of the measured value, and 0.65 to 1.1 for eight in ten. About a quarter of those were measured as diffusivities, which we multiplied by our own heat capacities. For 19 oxide and nitride films the median was 0.8 too, but that range was 0.5 to 1.6, and it predicted the changes between one laboratory's films no better than assuming none. In–Zn and In–Ga–Zn oxides read 0.45 to 0.75, and no oxide of Hf or Zr could be checked. Other temperatures are nearly unchecked, and the cold values can be much lower still, as Si₃N₄'s was at 100 K.", "at_300_k_w_per_m_k": 1.12, "along_x_y_and_z_at_300_k_w_per_m_k": [1.08, 1.12, 1.16], "by_temperature_w_per_m_k": {"100 K": 0.479, "150 K": 0.725, "200 K": 0.904, "250 K": 1.03, "300 K": 1.12, "400 K": 1.23, "500 K": 1.29, "600 K": 1.33}}, "dielectric_response": {"method": "Perturbation theory in r²SCAN+rVV10 by our DFT code, on a shifted 2×2×2 mesh, with the ions' part from the harmonic modes at Γ. One soft mode can dominate that part in a cell.", "known_error": "These weren't themselves checked against measurements. In 356 oxide cells both constants were a median 2% above those of a method in VASP, whose static constant erred by about 25% against measured oxides. That one was 1.6 to 1.8 times too high for five of nine films with much La or Zr, and only 0.4 to 0.6 of the four highest measured constants, those of Nb₂O₅, SrTa₂O₆, LaLuO₃ and a bismuth borate.", "electronic_dielectric_constant": 3.49, "static_dielectric_constant": 11.0, "mean_born_charges_e": {"Al": 2.52, "Mg": 2.01, "N": -2.35, "O": -2.08, "Y": 3.56}}, "notes_on_the_results": {"remarks": ["1 of the 6 melts showed Bragg peaks at first, and ended amorphous only when cooled again, faster."]}, "run_times": ["r²SCAN+rVV10 relaxation, perturbation theory with a field and Allen–Feldman sums in our DFT code (102 atoms): 506 s on 16 vCPUs (AMD EPYC)."]}